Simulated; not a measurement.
{"formula": "TiWMn2", "space_group": "Fm-3m", "property": "relaxed structure and formation energy", "method": {"name": "r²SCAN", "program": "dft", "known_error": "On alloys and other crystals with few anions or none in our tests, it missed measured formation enthalpies by 0.05 eV per atom and volumes by 1.5% on average. Its competing phases and elements may have used any of our builds. Put on one zero, their energies agreed within 0.13 meV per atom in nine of ten, but about one magnetic run in fifty ended in another state."}, "notes": ["A learned potential took the relaxation's first steps, and DFT finished it. No distortion of lower symmetry was looked for, except any that an order of spins or orbitals brings, so the crystal may be unstable against one.", "In our tests the cohesive energies of 22 transition metals missed by 0.4 eV per atom on average, and a compound carries its elements' errors in proportion.", "The states at the Fermi level are averaged over about 0.1 eV.", "The formation energy is relative to ω-Ti (lower in r²SCAN than its usual form), bcc W and antiferromagnetic δ-Mn (lower in r²SCAN than its usual form).", "Our list of phases has no other structure of this formula, so none was compared.", "The relaxed crystal is itself among the listed phases, one from the Materials Project."], "values": {"formation_energy_eV_per_atom": -0.079, "energy_above_hull_meV_per_atom": 26, "cohesive_energy_eV_per_atom": 4.86, "band_gap_eV": 0.0, "states_at_fermi_level_per_eV_per_atom": 0.25, "unenhanced_sommerfeld_coefficient_mJ_per_K2_per_mol_of_atoms": 0.58, "density_g_per_cm3": 10.89, "volume_Å3_per_atom": 13.02, "magnetic_order": "none", "formation_energy_with_spin_orbit_eV_per_atom": -0.075, "band_gap_with_spin_orbit_eV": 0.0, "states_at_fermi_level_with_spin_orbit_per_eV_per_atom": null, "dimensions_of_bonding": 3, "is_polar": false, "nearest_neighbours_Å": {"Ti–Mn": 2.57, "W–Mn": 2.57}, "neighbours": {"Ti": "8 Mn at 2.57 Å and 6 W at 2.96 Å", "W": "8 Mn at 2.57 Å and 6 Ti at 2.96 Å", "Mn": "4 Ti at 2.57 Å, 4 W at 2.57 Å and 6 Mn at 2.96 Å"}, "lowest_mixture_of_other_formulas": [{"formula": "TiMn2", "space_group": "P6_3/mmc", "share_of_atoms": 0.7, "formation_energy_eV_per_atom": -0.134, "structure_is_from": "the Materials Project"}, {"formula": "TiW15", "space_group": "Pm-3m", "share_of_atoms": 0.267, "formation_energy_eV_per_atom": -0.043, "structure_is_from": "our own calculations"}, {"formula": "Mn", "share_of_atoms": 0.033}], "energy_above_that_mixture_meV_per_atom": 26}, "structure": {"cell": {"a": 5.927}, "sites": [["Ti", "4a", 0, 0, 0], ["W", "4b", 0.5, 0.5, 0.5], ["Mn", "8c", 0.25, 0.25, 0.25]], "relaxed_in": "r²SCAN", "before_relaxation": {"source": "a calculated one from the Open Quantum Materials Database", "space_group": "Fm-3m", "cell": {"a": 5.939}, "sites": [["Ti", "4a", 0, 0, 0], ["W", "4b", 0.5, 0.5, 0.5], ["Mn", "8c", 0.25, 0.25, 0.25]]}}, "notes_on_the_results": {"notes": ["The values with spin–orbit coupling rest on a further run, with no atom moved. All the others leave it out. The states vary steeply with energy near the Fermi level, so their average can be far from the density at that level itself.", "The hull is built from a list of measured and predicted phases of these elements, in the same method. Most of those were relaxed by a learned potential and then loosely by DFT, which in a few left the potential's cell as it was. Where a further search of such a phase's structure and magnetic order ended lower and lowers the hull, that result counts.", "No lower state came from starting with parallel or opposed spins.", "Its electrons could fill whole bands, but these overlap the next by at least 0.72 eV.", "No value is given for the states at the Fermi level with spin–orbit coupling, since the states vary too steeply with energy there for an average to describe them."]}, "run_times": {"relaxation_and_ground_state": ["The learned potential PET-OMat, first guess at the structure, which DFT may not use (4 atoms): 8 s on 4 vCPUs (AMD EPYC).", "r²SCAN single point, 14 runs: from 4 s (4 atoms, 864 k-points, light settings) to 23 s (8 atoms, 432 k-points, spin-polarised, light settings) on 4 vCPUs, summing to 2.6 min.", "r²SCAN relaxation, 2 runs (4 atoms, 4 steps): 7 s (9×9×9 k-mesh) and 11 s (16×16×16 k-mesh) on 4 vCPUs (AMD EPYC).", "r²SCAN single point (4 atoms, 8×8×8 k-mesh, spin-polarised, light settings): 7 s on 4 vCPUs (AMD EPYC).", "r²SCAN single point with band energies (4 atoms, 1,024 k-points, bands at 145 k-points): 10 s on 4 vCPUs (Intel Xeon).", "r²SCAN single point with density of states (4 atoms, 14×14×14 k-mesh): 9 s on 4 vCPUs (AMD EPYC).", "r²SCAN+SOC single point with density of states (4 atoms, 14×14×14 k-mesh): 7 s on 16 vCPUs (AMD EPYC).", "Together these used 16 vCPU-minutes."]}}